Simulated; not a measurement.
{"about": "The threshold displacement energy is the least kinetic energy that one atom of a crystal has to be given for a defect to be left behind. It decides which ions and electrons damage the crystal in plasma etching, ion implantation and electron microscopy, and it depends strongly on the direction of the kick.", "case": "N, bonded to 3 Si, in Si2N2O (sinoite structure), kicked in one direction (random direction 4, along [−0.82 0.89 1], 38° from pointing at a bonded neighbour)", "series": ["Displacing N, bonded to 3 Si, in Si2N2O (sinoite structure), as the kick's direction (indexed in axes of about 8.9, 5.5 and 4.8 Å) changes", "Displacing an atom X, bonded to 3 A, in crystals A2X2Z of the sinoite structure, with the kick's direction fixed (random direction 4, along [−0.82 0.89 1], 38° from pointing at a bonded neighbour), as the crystal changes"], "method": "Born–Oppenheimer molecular dynamics in r²SCAN, in VASP (plane waves to 400 eV, the PAW files Si_GW, N_GW_new, O_GW_new, the Γ point alone, no spin, and Gaussian smearing of 0.1 eV), in a cell of 200 atoms at the lattice constants of r²SCAN. One atom of the relaxed crystal is given the kick, and our own velocity Verlet integrator moves the atoms on VASP's forces. Friction on the half of the atoms that lie farthest from the kick stands in for the rest of the crystal. A trajectory ends once every atom is back on a site of its own element, though not necessarily its first one, or once the damage has stopped changing. What is left is then relaxed, and counts as damage if an atom is still out of place and the cell lies over 0.5 eV above the perfect one. The kick is raised in strides of 20%, or more while no atom gets far, and the first stride that leaves damage is halved. Where an atom first went over 1.8 bonds and came back, at under two thirds of the threshold, the kicks 9.5% on either side are tried too.", "limits": "The nuclei are classical and start at rest, with no thermal or zero-point motion, which would blur the threshold. The electrons stay in their lowest state without spin, so excited states and doping play no part. The cell as a whole is neutral, though a vacancy and an interstitial in it can take opposite charges. Damage counts as lasting if it's still there at the end, however small the barrier to its healing, so much of it may not survive at room temperature. A stronger kick doesn't always leave more damage, and a narrow window of damage can be missed between the kicks that were tried, or below them.", "tests_of_the_method": "The cell's size, the friction and the rules for ending a trajectory were tested without DFT, on 180 thresholds in eight classical models of Si, diamond, SiC, GaN, CdTe, quartz and MgO, against longer runs in cells of about 4,000 atoms with no friction, and with the damage relaxed in both. Of the thresholds for any damage, 60% were the same and 86% within 20%, but 8% differed by over a factor of 1.5, and those for a vacancy and an interstitial did about as well. In the same models a search in steps of 9.5% found a lower window of damage in a tenth of the cases, a median 30% lower. The PAW files' errors at short range are from two free atoms' energy in r²SCAN, in VASP at 400 eV, less that with all electrons, in PySCF. Of 24 relaxed vacancy–interstitial pairs that were drawn at random (in Al2O3, AlN, GaAs, Ge, MgO, Si3N4, SiC, SiGe, SiO2), and run for 0.5 ps at about 250 K, 24 lasted. ", "lab_check": "In oxides this method missed its check against measurements. It sets r²SCAN's least threshold for a vacancy and an interstitial, over 10 to 16 directions, against one study's least threshold for each atom, as measured by irradiation with electrons: Al in Al2O3, 16.4 against 18 eV (−9%, Radiation Effects 74, 181 (1983)); O in Al2O3, 21.6 against 76 eV (−72%, Radiation Effects 74, 181 (1983)); O in MgO, 19.7 against 49 eV (−60%, J. Chem. Phys. 90, 807 (1989)). Other measurements for O in Al2O3 run from 40 to 90 eV. The median error is 60%, against a pass mark of 25%. Of the 3 pairs whose measured values differ by a factor of 1.5 or more, 3 are in the right order, against a mark of 80%, and the error in their log ratios is 81% of those ratios' size, against a mark of 50%. That is 3 of the 6 atoms that were planned, and the rest were left out for their cost and their little use in chips. Our damage may be among any element and has to last only a picosecond or less, whereas a measurement is put down to one element, and sees only defects that last far longer. The cause of the miss isn't known. These lowest pairs were each run for 0.5 ps at about 280 K and at 890 K. That of O in Al2O3 healed in one of its two runs, but the next lowest, at 23.7 eV, lasted, as did the other two.", "crystal_in_r²SCAN": {"name": "Si2N2O (sinoite structure)", "axes_in_which_directions_are_indexed_Å": {"a": [8.882, 0.0, 0.0], "b": [0.0, 5.493, 0.0], "c": [0.0, 0.0, 4.853]}, "volume_per_atom_Å³": 11.84, "masses_Da": {"Si": 28.08, "N": 14.01, "O": 16.0}, "shortest_distance_between_the_supercell's_images_Å": 14.3, "the_struck_atom's_bonds_Å": {"Si": [1.72, 1.72, 1.73]}, "the_struck_atom's_Bader_charge": -2.3, "mean_Bader_charges": {"Si": 3.12, "N": -2.3, "O": -1.63}}, "direction": {"name": "random direction 4, along [−0.82 0.89 1], 38° from pointing at a bonded neighbour", "unit_vector": [-0.728, 0.486, 0.483], "atoms_near_its_line": [{"element": "Si", "ahead_Å": 1.36, "aside_Å": 1.06}, {"element": "O", "ahead_Å": 2.55, "aside_Å": 0.96}, {"element": "Si", "ahead_Å": 3.65, "aside_Å": 1.34}, {"element": "N", "ahead_Å": 4.65, "aside_Å": 1.03}]}, "threshold_displacement_energy_in_r²SCAN": {"for_any_lasting_damage": {"eV": 19.7, "between_eV": [18.8, 20.6]}, "for_a_vacancy_and_an_interstitial": {"eV": 19.7, "between_eV": [18.8, 20.6]}, "about": "Each is the middle of the two kicks that it lies between. The second needs an empty site: one that is left over when as many sites as possible are each given an atom of their own, within 0.8 of their shortest bond, or 0.65 for an atom of another element that has a nearer site. In this open network, an atom with up to four neighbours also fills its first site while it keeps half of them, and has no bond to its own element. And a left-over site with up to four neighbours counts as empty only if the changes in all the atoms' coordination numbers, taken without sign and with 2 more for each bond between anions, add up to more than its own number of neighbours. Otherwise the network is taken to have only switched bonds. The second is usually sought up to three times the first, or 153 eV. The first also counts switched bonds and swapped atoms, if they cost over 0.5 eV. Either counts damage among any of the crystal's elements, and not only the struck one."}, "kicks_tried_in_r²SCAN": [{"kick_eV": 11.9, "outcome": "no damage: the crystal healed", "farthest_move_of_the_struck_atom_Å": 1.28, "most_kinetic_energy_of_another_atom_eV": 1.8, "fs": 94, "steps": 45, "drift_in_energy_as_percent_of_the_kick": 1.6}, {"kick_eV": 14.3, "outcome": "no damage: the crystal healed", "farthest_move_of_the_struck_atom_Å": 1.49, "most_kinetic_energy_of_another_atom_eV": 2.1, "fs": 102, "steps": 51, "drift_in_energy_as_percent_of_the_kick": 0.8}, {"kick_eV": 17.2, "outcome": "no damage: the crystal healed", "farthest_move_of_the_struck_atom_Å": 1.81, "most_kinetic_energy_of_another_atom_eV": 3.4, "fs": 150, "steps": 76, "drift_in_energy_as_percent_of_the_kick": 1.4}, {"kick_eV": 18.8, "outcome": "no damage: the crystal healed", "farthest_move_of_the_struck_atom_Å": 2.07, "most_kinetic_energy_of_another_atom_eV": 2.9, "fs": 153, "steps": 87, "drift_in_energy_as_percent_of_the_kick": -0.4}, {"kick_eV": 20.6, "outcome": "damage (empty sites: 1 N; atoms between sites or sharing one: 2 N)", "farthest_move_of_the_struck_atom_Å": 3.61, "most_kinetic_energy_of_another_atom_eV": 2.8, "stored_energy_eV": 10.49, "fs": 431, "steps": 147, "drift_in_energy_as_percent_of_the_kick": 1.0}], "course_of_the_weakest_damaging_kick_in_r²SCAN": {"kick_eV": 20.6, "columns": ["fs", "the struck atom's distance from its site, Å", "its kinetic energy, eV", "the cell's potential energy, eV"], "rows": [[2.67, 0.44, 17.02, 3.53], [4.02, 0.63, 13.27, 7.0], [5.46, 0.81, 10.51, 8.83], [7.96, 1.06, 9.71, 7.81], [11.8, 1.41, 7.43, 9.96], [17.15, 1.79, 4.05, 13.19], [25.89, 2.21, 2.65, 13.69], [38.94, 2.79, 1.54, 15.89], [60.3, 3.26, 0.47, 15.74], [87.99, 3.3, 0.38, 15.63], [130.09, 3.39, 0.05, 15.16], [196.18, 3.46, 0.04, 14.98], [294.42, 3.2, 0.02, 13.53]], "highest_potential_energy": {"eV": 17.19, "as_percent_of_the_kick": 83, "fs": 48.0, "the_struck_atom's_distance_from_its_site_Å": 3.08}, "most_kinetic_energy_of_another_atom": {"element": "Si", "eV": 2.82, "fs": 8.9}, "closest_approaches_Å": {"N–N": 1.42, "N–O": 1.91, "N–Si": 1.32, "O–O": 2.79, "O–Si": 1.52, "Si–Si": 2.39}, "error_of_the_PAW_files_for_two_free_atoms_that_close_as_percent_of_the_kick": {"N–N": 0.1, "N–Si": 0.1, "O–Si": 0.3}}, "what_it_leaves_in_r²SCAN": {"kick_eV": 20.6, "the_struck_atom_ends": "sharing a site of N with an atom of N, 3.2 Å from its start", "empty_sites": [{"element": "N", "from_the_struck_atom's_site_Å": 0.0}], "atoms_out_of_place": 2, "those_atoms": [{"atom": "the struck N (number 4)", "moved_Å": 3.2, "nearest_site": "N", "from_that_site_Å": 1.18, "from_the_nearest_empty_site_or_its_periodic_image_Å": 3.2, "shares_that_site_with_number": 26, "neighbours_Å": [["N", 1.66], ["Si", 1.76], ["Si", 1.8]]}, {"atom": "another N (number 26)", "moved_Å": 0.48, "nearest_site": "N", "from_that_site_Å": 0.48, "from_the_nearest_empty_site_or_its_periodic_image_Å": 4.25, "shares_that_site_with_number": 4, "neighbours_Å": [["N", 1.66], ["Si", 1.7], ["Si", 1.81], ["Si", 1.85]]}], "atoms_that_took_a_like_atom's_site": 0, "stored_energy_eV": 10.49, "stored_as_percent_of_the_kick": 51}, "energies_by_method": {"about": "Single points in VASP, without spin, on the r²SCAN structures from the kick of 20.6 eV, each less the perfect cell's energy in the same method. They show how far the methods agree on the energies behind the threshold, and aren't thresholds themselves.", "potential_energy_of_its_highest_frame": {"r²SCAN": {"eV": 17.19}, "PBEsol": {"eV": 15.49, "percent_over_r²SCAN": -9.9}, "RPBE": {"eV": 15.31, "percent_over_r²SCAN": -10.9}, "HSE06": {"eV": 17.49, "percent_over_r²SCAN": 1.7}, "with_other_settings": {"r²SCAN on four k-points": {"eV": 17.2, "percent_over_r²SCAN": 0.0}}, "the_methods_agree_on_its_sign": true}, "energy_stored_in_the_relaxed_damage": {"r²SCAN": {"eV": 10.49}, "PBEsol": {"eV": 9.67, "percent_over_r²SCAN": -7.8}, "RPBE": {"eV": 9.63, "percent_over_r²SCAN": -8.2}, "HSE06": {"eV": 10.6, "percent_over_r²SCAN": 1.0}, "with_other_settings": {"r²SCAN on four k-points": {"eV": 10.5, "percent_over_r²SCAN": 0.0}}, "the_methods_agree_on_its_sign": true}, "spin": "In r²SCAN, a start from parallel moments on the atoms around the damage finds no lower state with spin."}, "projectiles_from_r²SCAN's_threshold_for_any_damage": {"about": "The least energy with which each could hand a free atom of this element 19.7 eV, in one head-on collision. These aren't a real ion's thresholds: it loses energy on its way in and pushes on several atoms at once, but in a compound can hand on more by way of another element's atom.", "ions_eV": {"H": 78.6, "He": 28.5, "B": 20.0, "F": 20.2, "Ar": 25.6, "As": 37.1, "Xe": 56.5}, "electron_keV": 113.0}, "structures": {"about": "Lengths are in Å, positions are Cartesian, and atoms are counted from 0.", "primitive_cell": {"symbols": ["Si", "Si", "Si", "Si", "N", "N", "N", "N", "O", "O"], "cell": [[4.4412, -2.7465, 0.0], [4.4412, 2.7465, 0.0], [0.0, 0.0, 4.8528]], "positions": [[1.5688, -0.8306, 0.0012], [7.3137, 0.8306, 2.4276], [7.3137, -0.8306, 0.0012], [1.5688, 0.8306, 2.4276], [1.9322, -0.6825, 1.6759], [6.9502, 0.6825, 4.1023], [6.9502, -0.6825, 1.6759], [1.9322, 0.6825, 4.1023], [4.4412, 1.5741, 4.5989], [4.4412, -1.5741, 2.1725]]}, "struck_atom_of_the_primitive_cell": 4, "supercell_in_primitive_vectors": [[2, 0, 2], [-2, -1, 1], [2, -2, -2]], "struck_atom_of_the_supercell": {"number": 4, "starts_at": [-6.95, -0.683, 6.529]}, "supercell_after_the_kick_of_20.6_eV": {"symbols": ["Si", "Si", "Si", "Si", "N", "N", "N", "N", "O", "O", "Si", "Si", "Si", "Si", "N", "N", "N", "N", "O", "O", "Si", "Si", "Si", "Si", "N", "N", "N", "N", "O", "O", "Si", "Si", "Si", "Si", "N", "N", "N", "N", "O", "O", "Si", "Si", "Si", "Si", "N", "N", "N", "N", "O", "O", "Si", "Si", "Si", "Si", "N", "N", "N", "N", "O", "O", "Si", "Si", "Si", "Si", "N", "N", "N", "N", "O", "O", "Si", "Si", "Si", "Si", "N", "N", "N", "N", "O", "O", "Si", "Si", "Si", "Si", "N", "N", "N", "N", "O", "O", "Si", "Si", "Si", "Si", "N", "N", "N", "N", "O", "O", "Si", "Si", "Si", "Si", "N", "N", "N", "N", "O", "O", "Si", "Si", "Si", "Si", "N", "N", "N", "N", "O", "O", "Si", "Si", "Si", "Si", "N", "N", "N", "N", "O", "O", "Si", "Si", "Si", "Si", "N", "N", "N", "N", "O", "O", "Si", "Si", "Si", "Si", "N", "N", "N", "N", "O", "O", "Si", "Si", "Si", "Si", "N", "N", "N", "N", "O", "O", "Si", "Si", "Si", "Si", "N", "N", "N", "N", "O", "O", "Si", "Si", "Si", "Si", "N", "N", "N", "N", "O", "O", "Si", "Si", "Si", "Si", "N", "N", "N", "N", "O", "O", "Si", "Si", "Si", "Si", "N", "N", "N", "N", "O", "O"], "cell": [[8.8825, -5.4931, 9.7056], [-13.3237, 2.7465, 4.8528], [0.0, -10.9861, -9.7056]], "positions": [[-7.29, -0.83, 4.78], [-1.56, 0.84, 7.28], [-1.56, -0.83, 4.85], [-7.31, 0.8, 7.25], [-10.02, -1.56, 6.57], [-1.93, 0.68, 8.96], [-1.94, -0.68, 6.53], [-6.96, 0.65, 8.92], [-4.45, 1.54, 9.43], [-4.49, -1.5, 7.0], [-7.31, -6.33, 0.0], [-1.51, -4.69, 2.42], [-1.58, -6.33, -0.01], [-7.32, -4.66, 2.42], [-6.96, -6.18, 1.68], [-1.92, -4.81, 4.1], [-1.95, -6.19, 1.66], [-6.95, -4.8, 4.1], [-4.43, -3.95, 4.62], [-4.45, -7.08, 2.16], [-2.84, -3.57, 0.01], [2.84, -1.81, 2.47], [2.95, -3.68, 0.1], [-2.82, -1.93, 2.42], [-2.45, -3.43, 1.67], [2.57, -2.0, 4.15], [2.13, -3.13, 1.66], [-2.5, -2.06, 4.1], [0.01, -1.17, 4.61], [0.04, -4.45, 2.16], [-2.86, -3.58, 4.85], [2.86, -1.92, 7.28], [2.84, -3.58, 4.85], [-2.89, -1.9, 7.28], [-2.54, -3.41, 6.54], [2.52, -2.07, 8.96], [2.48, -3.42, 6.53], [-2.54, -2.05, 8.96], [-0.01, -1.2, 9.42], [-0.02, -4.3, 7.06], [-2.88, -3.57, 9.72], [2.88, -1.92, 12.13], [2.89, -3.59, 9.7], [-2.85, -1.93, 12.14], [-2.49, -3.45, 11.39], [2.52, -2.06, 13.81], [2.55, -3.44, 11.39], [-2.49, -2.07, 13.81], [0.0, -1.19, 14.3], [0.03, -4.33, 11.86], [1.63, -0.85, 0.01], [7.31, 0.82, 2.43], [7.35, -0.82, -0.01], [1.57, 0.91, 2.44], [1.98, -0.57, 1.69], [6.94, 0.66, 4.1], [6.96, -0.73, 1.66], [1.92, 0.72, 4.12], [4.44, 1.59, 4.59], [4.44, -1.73, 2.1], [-2.84, -9.06, -4.86], [2.87, -7.4, -2.4], [2.87, -9.04, -4.84], [-2.88, -7.41, -2.43], [-2.5, -8.92, -3.18], [2.5, -7.59, -0.74], [2.52, -8.92, -3.16], [-2.55, -7.56, -0.75], [-0.04, -6.7, -0.36], [0.01, -9.8, -2.66], [-2.88, -9.08, 0.0], [2.82, -7.46, 2.42], [2.88, -9.1, 0.01], [-2.88, -7.42, 2.42], [-2.52, -8.94, 1.67], [2.5, -7.57, 4.11], [2.56, -9.01, 1.69], [-2.52, -7.55, 4.1], [-0.01, -6.7, 4.62], [0.0, -9.81, 2.17], [-2.87, -9.06, 4.85], [2.86, -7.41, 7.28], [2.87, -9.08, 4.86], [-2.88, -7.39, 7.29], [-2.51, -8.9, 6.53], [2.49, -7.57, 8.95], [2.53, -8.94, 6.54], [-2.51, -7.54, 8.96], [-0.01, -6.64, 9.48], [0.02, -9.77, 7.06], [1.57, -6.31, -4.83], [7.36, -4.66, -2.44], [7.33, -6.32, -4.85], [1.57, -4.66, -2.38], [1.92, -6.18, -3.16], [7.04, -4.79, -0.74], [6.96, -6.18, -3.17], [1.93, -4.85, -0.71], [4.52, -3.9, -0.48], [4.44, -7.05, -2.67], [1.52, -6.38, 0.01], [7.29, -4.65, 2.41], [7.33, -6.33, -0.01], [1.68, -4.74, 2.37], [1.73, -6.38, 1.71], [6.9, -4.8, 4.07], [6.89, -6.13, 1.66], [1.91, -4.8, 4.1], [4.42, -3.92, 4.67], [4.39, -7.06, 2.17], [1.56, -6.32, 4.84], [7.34, -4.66, 7.28], [7.29, -6.32, 4.84], [1.56, -4.67, 7.28], [1.92, -6.18, 6.53], [6.99, -4.81, 8.96], [6.93, -6.16, 6.51], [1.94, -4.82, 8.96], [4.46, -3.93, 9.42], [4.44, -7.06, 7.05], [1.57, -6.33, 9.71], [7.32, -4.65, 12.13], [7.37, -6.33, 9.71], [1.59, -4.67, 12.12], [1.97, -6.18, 11.38], [6.97, -4.81, 13.81], [6.99, -6.17, 11.38], [1.99, -4.81, 13.81], [4.47, -3.92, 14.29], [4.49, -7.09, 11.84], [5.98, -3.58, 4.87], [11.76, -1.92, 7.28], [11.75, -3.58, 4.85], [6.01, -1.92, 7.28], [6.4, -3.42, 6.53], [11.4, -2.06, 8.96], [11.4, -3.44, 6.53], [6.38, -2.06, 8.96], [8.89, -1.19, 9.44], [8.9, -4.34, 7.01], [1.57, -11.79, -4.83], [7.31, -10.16, -2.43], [7.31, -11.83, -4.86], [1.57, -10.15, -2.41], [1.93, -11.66, -3.16], [6.96, -10.3, -0.76], [6.93, -11.67, -3.19], [1.93, -10.32, -0.74], [4.45, -9.43, -0.29], [4.44, -12.58, -2.69], [1.56, -11.84, 0.0], [7.31, -10.14, 2.43], [7.32, -11.81, 0.0], [1.57, -10.19, 2.43], [1.9, -11.71, 1.68], [6.95, -10.29, 4.1], [6.95, -11.65, 1.67], [1.92, -10.32, 4.11], [4.44, -9.43, 4.59], [4.44, -12.53, 2.18], [1.56, -11.82, 4.86], [7.32, -10.15, 7.28], [7.32, -11.8, 4.85], [1.58, -10.16, 7.29], [1.91, -11.69, 6.54], [6.94, -10.31, 8.95], [6.94, -11.66, 6.52], [1.96, -10.32, 8.96], [4.46, -9.38, 9.47], [4.43, -12.58, 7.01], [6.01, -9.07, -0.01], [11.74, -7.4, 2.44], [11.76, -9.07, 0.0], [5.95, -7.4, 2.42], [6.37, -8.9, 1.66], [11.37, -7.55, 4.11], [11.38, -8.9, 1.68], [6.35, -7.55, 4.09], [8.86, -6.63, 4.59], [8.88, -9.78, 2.19], [6.0, -9.07, 4.85], [11.79, -7.43, 7.32], [11.75, -9.06, 4.88], [6.01, -7.4, 7.29], [6.37, -8.91, 6.52], [11.47, -7.59, 8.99], [11.39, -8.93, 6.55], [6.41, -7.55, 8.95], [8.93, -6.68, 9.47], [8.88, -9.8, 7.03], [6.02, -14.57, 0.0], [11.77, -12.86, 2.44], [11.76, -14.56, 0.01], [6.01, -12.89, 2.42], [6.36, -14.41, 1.68], [11.4, -13.02, 4.12], [11.4, -14.36, 1.68], [6.38, -13.04, 4.09], [8.88, -12.15, 4.59], [8.88, -15.23, 2.19]]}}, "run_times": ["r²SCAN relaxation of the crystal's own cell in VASP (10 atoms): 422 s on 16 vCPUs (Intel Xeon).", "r²SCAN relaxation in VASP (200 atoms): 617 s on 32 vCPUs (Intel Xeon).", "a leg of a r²SCAN trajectory in VASP, 11 runs (200 atoms): 396 to 3,737 s each on 32 vCPUs (AMD EPYC, Intel Xeon).", "r²SCAN relaxation after a trajectory, in VASP (200 atoms): 632 s on 32 vCPUs (Intel Xeon).", "single points in VASP (r²SCAN, PBEsol, RPBE), 3 runs (200 atoms): 221 to 363 s each on 32 vCPUs (AMD EPYC).", "single point in VASP (r²SCAN), 4 runs (200 atoms): 297 to 1,094 s each on 32 vCPUs (AMD EPYC, Intel Xeon).", "single points in VASP (r²SCAN, HSE06), 3 runs (200 atoms): 1,390 to 1,691 s each on 32 vCPUs (AMD EPYC).", "r²SCAN single point in VASP, with Bader's charges by critic2 (200 atoms): 233 s on 32 vCPUs (AMD EPYC)."]}